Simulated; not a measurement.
{"material": "amorphous Sn₀.₇Si₀.₃O₂ on GaN", "family": "amorphous insulators on GaN and silicon carbide", "design": {"channel": "GaN", "host": "Sn", "guest": "Si", "share": 0.3, "nitrogen": 0}, "what": "one periodic stack of amorphous Sn₀.₇Si₀.₃O₂ and GaN(0001), with two interfaces", "formula": "Ga120Sn28H18N120O89Si12", "method": "Quenched from the melt with the learned potential PET-MAD, and partly relaxed in r²SCAN with the channel's inner planes held. The barriers use this stack's line-up, HSE06 edges for the channel, and dielectric-dependent PBE0 edges for the vibrating glass. The channel is two mirrored halves, whose backs are capped with hydrogen and face each other across a gap.", "check_against_measurements": {"summary": "Barriers for holes were compared with 18 photoemission values from three groups, mostly of simple oxides on GaN. A change of insulator within one group's values was 0.63 eV off, against 1.03 eV for predicting no change, but among the metal oxides alone it was hardly better than predicting no change. Barriers for electrons failed the same check (1.6 eV off, no better than no change), and oxynitrides, the interface's own dipole and the other properties are unchecked.", "properties": {"barrier for holes": {"bar": "missed, with an error in a change of 0.63 eV, where 0.5 was allowed and predicting no change gives 1.03", "least_change_taken_as_resolved": "0.65 eV"}}, "failed": {"barrier for electrons": "an error in a change of 1.63 eV, against a bar of 0.50 and 1.60 for predicting no change"}}, "known_limit": "Against 12 measured cases on GaN and SiC, ten of this method's conduction edges were within about 0.8 eV, as often high as low. MgO's was about 3 eV too low, and that of an oxide of Al and Ti 1.5 eV too high. So a change in the barrier for electrons between insulators was no better than predicting none.", "caveats": ["By our own rule, a cell is partly crystallised if its cations' strongest Bragg peak is over half a perfect crystal's. Glassy ones have 0.15 to 0.4 of it, and some lie between.", "The hybrid's gaps of these glasses can miss those of real films by about 2 eV either way. Silica's is 9.9 eV against a measured 8.9 (Afanas'ev and Stesmans, 2000), and MgO's barriers on GaN are 2.3 eV for holes and 0.1 for electrons, against a measured 1.2 and 2.8 (Supardan and colleagues, 2019)."], "quench_ps": 13.8, "partly_crystallised": false, "strongest_bragg_peak_of_the_cations": 0.172, "barriers_ev": {"electrons": -0.769, "holes": 2.015}, "r2scan_gap_at_one_k_point_ev": 0.796, "largest_force_left_ev_angstrom": 0.065, "structure_from_learned_potential": {"lattice_angstrom": [[9.567, 5.524, 0.0], [-9.567, 5.524, 0.0], [0.0, 0.0, 47.954]], "sites_fractional": [["Ga", 0.0003, 0.5004, 0.581], ["Ga", 0.1664, 0.828, 0.5862], ["Ga", 0.0043, 0.0014, 0.5849], ["Ga", 0.1714, 0.3377, 0.5834], ["Ga", 0.3375, 0.6661, 0.5854], ["Ga", 0.3363, 0.1676, 0.5842], ["Ga", 0.5011, 0.5025, 0.5857], ["Ga", 0.6705, 0.8401, 0.5883], ["Ga", 0.4986, 0.9978, 0.5889], ["Ga", 0.6649, 0.3326, 0.5871], ["Ga", 0.834, 0.6649, 0.5855], ["Ga", 0.8368, 0.1698, 0.5859], ["N", 0.1704, 0.666, 0.5708], ["N", 0.3321, 0.9972, 0.5728], ["N", 0.1691, 0.1682, 0.5715], ["N", 0.3368, 0.5015, 0.5705], ["N", 0.5046, 0.8363, 0.5726], ["N", 0.501, 0.3344, 0.5713], ["N", 0.6709, 0.6735, 0.5732], ["N", 0.8375, 0.0035, 0.5727], ["N", 0.6668, 0.1641, 0.5737], ["N", 0.8305, 0.4967, 0.5708], ["N", 0.002, 0.8337, 0.572], ["N", 0.9998, 0.3326, 0.5704], ["Ga", 0.1682, 0.6674, 0.5306], ["Ga", 0.3336, 0.9991, 0.5319], ["Ga", 0.1671, 0.1667, 0.531], ["Ga", 0.3344, 0.5008, 0.5308], ["Ga", 0.5013, 0.8344, 0.5321], ["Ga", 0.5005, 0.3339, 0.5313], ["Ga", 0.6672, 0.6683, 0.5321], ["Ga", 0.8332, 0.0, 0.5317], ["Ga", 0.6662, 0.166, 0.5324], ["Ga", 0.8316, 0.499, 0.5307], ["Ga", 0.0004, 0.8331, 0.5314], ["Ga", 0.9994, 0.3324, 0.5304], ["N", 0.0, 0.5, 0.5176], ["N", 0.1667, 0.8333, 0.5176], ["N", 0.0, 0.0, 0.5176], ["N", 0.1667, 0.3333, 0.5176], ["N", 0.3333, 0.6667, 0.5176], ["N", 0.3333, 0.1667, 0.5176], ["N", 0.5, 0.5, 0.5176], ["N", 0.6667, 0.8333, 0.5176], ["N", 0.5, 0.0, 0.5176], ["N", 0.6667, 0.3333, 0.5176], ["N", 0.8333, 0.6667, 0.5176], ["N", 0.8333, 0.1667, 0.5176], ["Ga", 0.0, 0.5, 0.4768], ["Ga", 0.1667, 0.8333, 0.4768], ["Ga", 0.0, 0.0, 0.4768], ["Ga", 0.1667, 0.3333, 0.4768], ["Ga", 0.3333, 0.6667, 0.4768], ["Ga", 0.3333, 0.1667, 0.4768], ["Ga", 0.5, 0.5, 0.4768], ["Ga", 0.6667, 0.8333, 0.4768], ["Ga", 0.5, 0.0, 0.4768], ["Ga", 0.6667, 0.3333, 0.4768], ["Ga", 0.8333, 0.6667, 0.4768], ["Ga", 0.8333, 0.1667, 0.4768], ["N", 0.1667, 0.6667, 0.4634], ["N", 0.3333, 1.0, 0.4634], ["N", 0.1667, 0.1667, 0.4634], ["N", 0.3333, 0.5, 0.4634], ["N", 0.5, 0.8333, 0.4634], ["N", 0.5, 0.3333, 0.4634], ["N", 0.6667, 0.6667, 0.4634], ["N", 0.8333, 1.0, 0.4634], ["N", 0.6667, 0.1667, 0.4634], ["N", 0.8333, 0.5, 0.4634], ["N", 0.0, 0.8333, 0.4634], ["N", 1.0, 0.3333, 0.4634], ["Ga", 0.1667, 0.6667, 0.4226], ["Ga", 0.3333, 1.0, 0.4226], ["Ga", 0.1667, 0.1667, 0.4226], ["Ga", 0.3333, 0.5, 0.4226], ["Ga", 0.5, 0.8333, 0.4226], ["Ga", 0.5, 0.3333, 0.4226], ["Ga", 0.6667, 0.6667, 0.4226], ["Ga", 0.8333, 1.0, 0.4226], ["Ga", 0.6667, 0.1667, 0.4226], ["Ga", 0.8333, 0.5, 0.4226], ["Ga", 0.0, 0.8333, 0.4226], ["Ga", 1.0, 0.3333, 0.4226], ["N", 0.0, 0.5, 0.4093], ["N", 0.1667, 0.8333, 0.4093], ["N", 0.0, 0.0, 0.4093], ["N", 0.1667, 0.3333, 0.4093], ["N", 0.3333, 0.6667, 0.4093], ["N", 0.3333, 0.1667, 0.4093], ["N", 0.5, 0.5, 0.4093], ["N", 0.6667, 0.8333, 0.4093], ["N", 0.5, 0.0, 0.4093], ["N", 0.6667, 0.3333, 0.4093], ["N", 0.8333, 0.6667, 0.4093], ["N", 0.8333, 0.1667, 0.4093], ["Ga", 0.0, 0.5, 0.3685], ["Ga", 0.1667, 0.8333, 0.3685], ["Ga", 0.0, 0.0, 0.3685], ["Ga", 0.1667, 0.3333, 0.3685], ["Ga", 0.3333, 0.6667, 0.3685], ["Ga", 0.3333, 0.1667, 0.3685], ["Ga", 0.5, 0.5, 0.3685], ["Ga", 0.6667, 0.8333, 0.3685], ["Ga", 0.5, 0.0, 0.3685], ["Ga", 0.6667, 0.3333, 0.3685], ["Ga", 0.8333, 0.6667, 0.3685], ["Ga", 0.8333, 0.1667, 0.3685], ["N", 0.1667, 0.6667, 0.3551], ["N", 0.3333, 1.0, 0.3551], ["N", 0.1667, 0.1667, 0.3551], ["N", 0.3333, 0.5, 0.3551], ["N", 0.5, 0.8333, 0.3551], ["N", 0.5, 0.3333, 0.3551], ["N", 0.6667, 0.6667, 0.3551], ["N", 0.8333, 1.0, 0.3551], ["N", 0.6667, 0.1667, 0.3551], ["N", 0.8333, 0.5, 0.3551], ["N", 0.0, 0.8333, 0.3551], ["N", 1.0, 0.3333, 0.3551], ["H", 0.3333, 1.0, 0.3338], ["H", 0.1667, 0.1667, 0.3338], ["H", 0.3333, 0.5, 0.3338], ["H", 0.5, 0.8333, 0.3338], ["H", 0.6667, 0.6667, 0.3338], ["H", 0.6667, 0.1667, 0.3338], ["H", 0.8333, 0.5, 0.3338], ["H", 0.0, 0.8333, 0.3338], ["H", 1.0, 0.3333, 0.3338], ["Ga", 0.0066, 0.5023, 0.0001], ["Ga", 0.1681, 0.8358, 0.0019], ["Ga", 0.9975, 0.9989, 0.9969], ["Ga", 0.1614, 0.3249, 0.9993], ["Ga", 0.3342, 0.6675, 0.9999], ["Ga", 0.3348, 0.1662, 0.9983], ["Ga", 0.5016, 0.5001, 0.9991], ["Ga", 0.6679, 0.835, 0.0012], ["Ga", 0.5006, 0.9998, 0.0005], ["Ga", 0.6681, 0.3344, 0.0017], ["Ga", 0.8367, 0.6693, 0.0023], ["Ga", 0.8361, 0.1695, 0.0005], ["N", 0.1698, 0.6686, 0.014], ["N", 0.3369, 0.0026, 0.0135], ["N", 0.1668, 0.1599, 0.0128], ["N", 0.3313, 0.4973, 0.0116], ["N", 0.4981, 0.8326, 0.0139], ["N", 0.4998, 0.3331, 0.0134], ["N", 0.6672, 0.666, 0.014], ["N", 0.8357, 0.0031, 0.0132], ["N", 0.6666, 0.1666, 0.0137], ["N", 0.8381, 0.5013, 0.0133], ["N", 0.0007, 0.836, 0.0141], ["N", 0.0009, 0.3351, 0.0143], ["Ga", 0.1671, 0.6668, 0.0543], ["Ga", 0.3343, 0.0012, 0.0539], ["Ga", 0.1664, 0.1648, 0.0532], ["Ga", 0.3327, 0.4992, 0.0532], ["Ga", 0.4994, 0.8332, 0.0542], ["Ga", 0.4991, 0.3329, 0.0538], ["Ga", 0.6662, 0.6662, 0.0542], ["Ga", 0.8348, 0.0008, 0.0537], ["Ga", 0.6668, 0.1663, 0.0542], ["Ga", 0.8346, 0.5002, 0.0542], ["Ga", 0.0003, 0.8348, 0.0542], ["Ga", 0.0003, 0.3336, 0.0542], ["N", 0.0, 0.5, 0.0675], ["N", 0.1667, 0.8333, 0.0675], ["N", 0.0, 0.0, 0.0675], ["N", 0.1667, 0.3333, 0.0675], ["N", 0.3333, 0.6667, 0.0675], ["N", 0.3333, 0.1667, 0.0675], ["N", 0.5, 0.5, 0.0675], ["N", 0.6667, 0.8333, 0.0675], ["N", 0.5, 0.0, 0.0675], ["N", 0.6667, 0.3333, 0.0675], ["N", 0.8333, 0.6667, 0.0675], ["N", 0.8333, 0.1667, 0.0675], ["Ga", 0.0, 0.5, 0.1083], ["Ga", 0.1667, 0.8333, 0.1083], ["Ga", 0.0, 0.0, 0.1083], ["Ga", 0.1667, 0.3333, 0.1083], ["Ga", 0.3333, 0.6667, 0.1083], ["Ga", 0.3333, 0.1667, 0.1083], ["Ga", 0.5, 0.5, 0.1083], ["Ga", 0.6667, 0.8333, 0.1083], ["Ga", 0.5, 0.0, 0.1083], ["Ga", 0.6667, 0.3333, 0.1083], ["Ga", 0.8333, 0.6667, 0.1083], ["Ga", 0.8333, 0.1667, 0.1083], ["N", 0.1667, 0.6667, 0.1217], ["N", 0.3333, 1.0, 0.1217], ["N", 0.1667, 0.1667, 0.1217], ["N", 0.3333, 0.5, 0.1217], ["N", 0.5, 0.8333, 0.1217], ["N", 0.5, 0.3333, 0.1217], ["N", 0.6667, 0.6667, 0.1217], ["N", 0.8333, 1.0, 0.1217], ["N", 0.6667, 0.1667, 0.1217], ["N", 0.8333, 0.5, 0.1217], ["N", 0.0, 0.8333, 0.1217], ["N", 1.0, 0.3333, 0.1217], ["Ga", 0.1667, 0.6667, 0.1625], ["Ga", 0.3333, 1.0, 0.1625], ["Ga", 0.1667, 0.1667, 0.1625], ["Ga", 0.3333, 0.5, 0.1625], ["Ga", 0.5, 0.8333, 0.1625], ["Ga", 0.5, 0.3333, 0.1625], ["Ga", 0.6667, 0.6667, 0.1625], ["Ga", 0.8333, 1.0, 0.1625], ["Ga", 0.6667, 0.1667, 0.1625], ["Ga", 0.8333, 0.5, 0.1625], ["Ga", 0.0, 0.8333, 0.1625], ["Ga", 1.0, 0.3333, 0.1625], ["N", 0.0, 0.5, 0.1758], ["N", 0.1667, 0.8333, 0.1758], ["N", 0.0, 0.0, 0.1758], ["N", 0.1667, 0.3333, 0.1758], ["N", 0.3333, 0.6667, 0.1758], ["N", 0.3333, 0.1667, 0.1758], ["N", 0.5, 0.5, 0.1758], ["N", 0.6667, 0.8333, 0.1758], ["N", 0.5, 0.0, 0.1758], ["N", 0.6667, 0.3333, 0.1758], ["N", 0.8333, 0.6667, 0.1758], ["N", 0.8333, 0.1667, 0.1758], ["Ga", 0.0, 0.5, 0.2166], ["Ga", 0.1667, 0.8333, 0.2166], ["Ga", 0.0, 0.0, 0.2166], ["Ga", 0.1667, 0.3333, 0.2166], ["Ga", 0.3333, 0.6667, 0.2166], ["Ga", 0.3333, 0.1667, 0.2166], ["Ga", 0.5, 0.5, 0.2166], ["Ga", 0.6667, 0.8333, 0.2166], ["Ga", 0.5, 0.0, 0.2166], ["Ga", 0.6667, 0.3333, 0.2166], ["Ga", 0.8333, 0.6667, 0.2166], ["Ga", 0.8333, 0.1667, 0.2166], ["N", 0.1667, 0.6667, 0.23], ["N", 0.3333, 1.0, 0.23], ["N", 0.1667, 0.1667, 0.23], ["N", 0.3333, 0.5, 0.23], ["N", 0.5, 0.8333, 0.23], ["N", 0.5, 0.3333, 0.23], ["N", 0.6667, 0.6667, 0.23], ["N", 0.8333, 1.0, 0.23], ["N", 0.6667, 0.1667, 0.23], ["N", 0.8333, 0.5, 0.23], ["N", 0.0, 0.8333, 0.23], ["N", 1.0, 0.3333, 0.23], ["H", 0.3333, 1.0, 0.2513], ["H", 0.1667, 0.1667, 0.2513], ["H", 0.3333, 0.5, 0.2513], ["H", 0.5, 0.8333, 0.2513], ["H", 0.6667, 0.6667, 0.2513], ["H", 0.6667, 0.1667, 0.2513], ["H", 0.8333, 0.5, 0.2513], ["H", 0.0, 0.8333, 0.2513], ["H", 1.0, 0.3333, 0.2513], ["Sn", 0.3103, 0.5355, 0.7803], ["O", 0.9807, 0.8354, 0.8203], ["Si", 0.1863, 0.5922, 0.9407], ["O", 0.2589, 0.9687, 0.8306], ["O", 0.1341, 0.7727, 0.6231], ["Sn", 0.0606, 0.1783, 0.7453], ["O", 0.1515, 0.297, 0.7786], ["Sn", 0.6156, 0.351, 0.8797], ["O", 0.9744, 0.0774, 0.8152], ["O", 0.5118, 0.2221, 0.9165], ["O", 0.9995, 0.1726, 0.9031], ["Sn", 0.858, 0.0181, 0.649], ["O", 0.8376, 0.2803, 0.9128], ["O", 0.1629, 0.8367, 0.9648], ["O", 0.6058, 0.1772, 0.8083], ["Sn", 0.7887, 0.1222, 0.8845], ["O", 0.2547, 0.196, 0.9105], ["O", 0.5447, 0.8731, 0.6827], ["O", 0.2452, 0.4517, 0.8229], ["O", 0.7527, 0.934, 0.8689], ["O", 0.4907, 0.6542, 0.853], ["O", 0.5501, 0.2448, 0.7167], ["Sn", 0.0606, 0.2786, 0.8182], ["O", 0.5015, 0.9318, 0.8459], ["Sn", 0.5262, 0.8418, 0.9392], ["O", 0.6779, 0.3456, 0.9628], ["O", 0.8099, 0.8618, 0.6819], ["O", 0.0335, 0.7896, 0.723], ["Sn", 0.9422, 0.3147, 0.6995], ["O", 0.151, 0.8308, 0.7827], ["Si", 0.6772, 0.3829, 0.701], ["Sn", 0.7177, 0.9427, 0.7077], ["Sn", 0.8812, 0.6366, 0.8394], ["O", 0.7447, 0.4745, 0.9088], ["O", 0.3373, 0.1759, 0.6231], ["O", 0.7037, 0.6353, 0.7678], ["Sn", 0.6386, 0.7119, 0.8849], ["O", 0.7046, 0.5557, 0.8191], ["O", 0.386, 0.095, 0.7587], ["Sn", 0.9775, 0.4429, 0.7607], ["O", 0.6438, 0.1846, 0.8664], ["O", 0.2741, 0.7981, 0.7278], ["O", 0.5386, 0.4892, 0.8795], ["O", 0.1009, 0.2471, 0.9653], ["Si", 0.0252, 0.3617, 0.6339], ["Sn", 0.1138, 0.6967, 0.6979], ["O", 0.0771, 0.6854, 0.8321], ["O", 0.9395, 0.9351, 0.9609], ["O", 0.4656, 0.9751, 0.6262], ["O", 0.1548, 0.3558, 0.6206], ["O", 0.4939, 0.7213, 0.9074], ["O", 0.0531, 0.394, 0.6661], ["O", 0.64, 0.3125, 0.6242], ["O", 0.0659, 0.0227, 0.8722], ["O", 0.4772, 0.5262, 0.8023], ["Si", 0.887, 0.8006, 0.9416], ["O", 0.1525, 0.9396, 0.677], ["O", 0.4079, 0.7378, 0.7915], ["O", 0.3427, 0.55, 0.7394], ["O", 0.037, 0.1016, 0.6741], ["Sn", 0.911, 0.9371, 0.8448], ["O", 0.6416, 0.0208, 0.9151], ["O", 0.9223, 0.3253, 0.8001], ["Si", 0.7209, 0.5022, 0.7579], ["O", 0.9021, 0.2342, 0.8509], ["Sn", 0.4074, 0.7222, 0.7131], ["Sn", 0.4394, 0.8127, 0.6472], ["O", 0.0529, 0.5056, 0.9625], ["O", 0.9777, 0.6264, 0.6678], ["O", 0.2866, 0.9788, 0.919], ["Sn", 0.6649, 0.5073, 0.9416], ["O", 0.3642, 0.3098, 0.7358], ["O", 0.8503, 0.505, 0.7746], ["O", 0.2083, 0.2961, 0.8641], ["O", 0.5175, 0.0037, 0.9612], ["O", 0.9112, 0.254, 0.7421], ["O", 0.7476, 0.5069, 0.7249], ["O", 0.1451, 0.557, 0.7806], ["O", 0.8127, 0.1131, 0.6835], ["O", 0.0338, 0.5117, 0.7199], ["O", 0.8852, 0.2035, 0.6258], ["O", 0.7427, 0.7237, 0.9224], ["O", 0.8259, 0.1929, 0.9625], ["Sn", 0.0046, 0.2939, 0.9368], ["O", 0.5793, 0.3586, 0.7661], ["Si", 0.136, 0.1716, 0.8874], ["O", 0.6944, 0.7914, 0.8117], ["O", 0.1808, 0.7083, 0.9211], ["Si", 0.1601, 0.8363, 0.9317], ["Si", 0.9917, 0.6408, 0.6347], ["O", 0.3336, 0.6837, 0.9598], ["Sn", 0.4592, 0.0828, 0.8366], ["O", 0.5051, 0.5055, 0.623], ["Si", 0.1323, 0.8355, 0.8153], ["Sn", 0.9999, 0.9338, 0.7018], ["Sn", 0.1871, 0.098, 0.6514], ["Si", 0.3443, 0.1406, 0.9277], ["O", 0.0113, 0.0116, 0.6239], ["O", 0.0107, 0.8143, 0.9214], ["O", 0.4576, 0.2618, 0.8509], ["O", 0.4345, 0.5875, 0.6883], ["Sn", 0.3342, 0.4017, 0.7035], ["O", 0.7845, 0.34, 0.6896], ["O", 0.6491, 0.8204, 0.9643], ["O", 0.6863, 0.8918, 0.6265], ["O", 0.2813, 0.714, 0.6783], ["O", 0.8023, 0.443, 0.8544], ["O", 0.8179, 0.742, 0.8647], ["Sn", 0.6637, 0.1849, 0.9394], ["Si", 0.465, 0.2472, 0.744], ["Sn", 0.7784, 0.2875, 0.8287], ["O", 0.8946, 0.9982, 0.7309], ["O", 0.5059, 0.4903, 0.961], ["Sn", 0.3951, 0.4378, 0.8466], ["O", 0.613, 0.4415, 0.6784], ["O", 0.1276, 0.3054, 0.7125], ["Sn", 0.5206, 0.7969, 0.824], ["O", 0.9959, 0.4904, 0.6215], ["O", 0.3513, 0.6557, 0.6225], ["O", 0.3465, 0.163, 0.9605], ["O", 0.8565, 0.6385, 0.6221], ["O", 0.836, 0.6602, 0.963], ["Si", 0.6483, 0.6337, 0.799], ["O", 0.3358, 0.2799, 0.6709], ["Sn", 0.5119, 0.3594, 0.6435], ["O", 0.578, 0.8434, 0.7362], ["O", 0.1725, 0.4655, 0.9221], ["O", 0.1397, 0.0517, 0.7344], ["Sn", 0.2157, 0.9232, 0.747]]}, "structure_after_r2scan": {"lattice_angstrom": [[9.567, 5.524, 0.0], [-9.567, 5.524, 0.0], [0.0, 0.0, 47.954]], "sites_fractional": [["Ga", 0.9995, 0.4997, 0.5808], ["Ga", 0.1655, 0.8272, 0.5858], ["Ga", 0.003, 0.0003, 0.5849], ["Ga", 0.1707, 0.3372, 0.5833], ["Ga", 0.3372, 0.6657, 0.5851], ["Ga", 0.3345, 0.1659, 0.584], ["Ga", 0.5, 0.5011, 0.5856], ["Ga", 0.6697, 0.8398, 0.588], ["Ga", 0.4973, 0.9972, 0.5882], ["Ga", 0.6636, 0.3314, 0.5867], ["Ga", 0.8334, 0.6636, 0.5853], ["Ga", 0.8361, 0.1694, 0.5856], ["N", 0.1697, 0.6652, 0.5709], ["N", 0.3312, 0.9964, 0.5726], ["N", 0.1678, 0.1674, 0.5717], ["N", 0.3362, 0.5011, 0.5706], ["N", 0.5043, 0.8359, 0.5725], ["N", 0.4996, 0.3329, 0.5713], ["N", 0.6699, 0.6724, 0.5735], ["N", 0.8367, 0.003, 0.5729], ["N", 0.6663, 0.1639, 0.5736], ["N", 0.8298, 0.4956, 0.5708], ["N", 0.001, 0.8332, 0.572], ["N", 0.9991, 0.3322, 0.5705], ["Ga", 0.1682, 0.6674, 0.5306], ["Ga", 0.3334, 0.9991, 0.5316], ["Ga", 0.167, 0.1667, 0.5309], ["Ga", 0.3343, 0.5008, 0.5307], ["Ga", 0.5012, 0.8343, 0.5319], ["Ga", 0.5003, 0.3337, 0.5311], ["Ga", 0.6671, 0.6681, 0.532], ["Ga", 0.8332, 1.0, 0.5316], ["Ga", 0.6661, 0.1661, 0.5321], ["Ga", 0.8315, 0.499, 0.5306], ["Ga", 0.0003, 0.8332, 0.5313], ["Ga", 0.9995, 0.3325, 0.5302], ["N", 0.0, 0.5, 0.5176], ["N", 0.1667, 0.8333, 0.5176], ["N", 0.0, 0.0, 0.5176], ["N", 0.1667, 0.3333, 0.5176], ["N", 0.3333, 0.6667, 0.5176], ["N", 0.3333, 0.1667, 0.5176], ["N", 0.5, 0.5, 0.5176], ["N", 0.6667, 0.8333, 0.5176], ["N", 0.5, 0.0, 0.5176], ["N", 0.6667, 0.3333, 0.5176], ["N", 0.8333, 0.6667, 0.5176], ["N", 0.8333, 0.1667, 0.5176], ["Ga", 0.0, 0.5, 0.4768], ["Ga", 0.1667, 0.8333, 0.4768], ["Ga", 0.0, 0.0, 0.4768], ["Ga", 0.1667, 0.3333, 0.4768], ["Ga", 0.3333, 0.6667, 0.4768], ["Ga", 0.3333, 0.1667, 0.4768], ["Ga", 0.5, 0.5, 0.4768], ["Ga", 0.6667, 0.8333, 0.4768], ["Ga", 0.5, 0.0, 0.4768], ["Ga", 0.6667, 0.3333, 0.4768], ["Ga", 0.8333, 0.6667, 0.4768], ["Ga", 0.8333, 0.1667, 0.4768], ["N", 0.1667, 0.6667, 0.4634], ["N", 0.3333, 1.0, 0.4634], ["N", 0.1667, 0.1667, 0.4634], ["N", 0.3333, 0.5, 0.4634], ["N", 0.5, 0.8333, 0.4634], ["N", 0.5, 0.3333, 0.4634], ["N", 0.6667, 0.6667, 0.4634], ["N", 0.8333, 1.0, 0.4634], ["N", 0.6667, 0.1667, 0.4634], ["N", 0.8333, 0.5, 0.4634], ["N", 0.0, 0.8333, 0.4634], ["N", 1.0, 0.3333, 0.4634], ["Ga", 0.1667, 0.6667, 0.4226], ["Ga", 0.3333, 1.0, 0.4226], ["Ga", 0.1667, 0.1667, 0.4226], ["Ga", 0.3333, 0.5, 0.4226], ["Ga", 0.5, 0.8333, 0.4226], ["Ga", 0.5, 0.3333, 0.4226], ["Ga", 0.6667, 0.6667, 0.4226], ["Ga", 0.8333, 1.0, 0.4226], ["Ga", 0.6667, 0.1667, 0.4226], ["Ga", 0.8333, 0.5, 0.4226], ["Ga", 0.0, 0.8333, 0.4226], ["Ga", 1.0, 0.3333, 0.4226], ["N", 0.0, 0.5, 0.4093], ["N", 0.1667, 0.8333, 0.4093], ["N", 0.0, 0.0, 0.4093], ["N", 0.1667, 0.3333, 0.4093], ["N", 0.3333, 0.6667, 0.4093], ["N", 0.3333, 0.1667, 0.4093], ["N", 0.5, 0.5, 0.4093], ["N", 0.6667, 0.8333, 0.4093], ["N", 0.5, 0.0, 0.4093], ["N", 0.6667, 0.3333, 0.4093], ["N", 0.8333, 0.6667, 0.4093], ["N", 0.8333, 0.1667, 0.4093], ["Ga", 0.0, 0.5, 0.3685], ["Ga", 0.1667, 0.8333, 0.3685], ["Ga", 0.0, 0.0, 0.3685], ["Ga", 0.1667, 0.3333, 0.3685], ["Ga", 0.3333, 0.6667, 0.3685], ["Ga", 0.3333, 0.1667, 0.3685], ["Ga", 0.5, 0.5, 0.3685], ["Ga", 0.6667, 0.8333, 0.3685], ["Ga", 0.5, 0.0, 0.3685], ["Ga", 0.6667, 0.3333, 0.3685], ["Ga", 0.8333, 0.6667, 0.3685], ["Ga", 0.8333, 0.1667, 0.3685], ["N", 0.1667, 0.6667, 0.3551], ["N", 0.3333, 1.0, 0.3551], ["N", 0.1667, 0.1667, 0.3551], ["N", 0.3333, 0.5, 0.3551], ["N", 0.5, 0.8333, 0.3551], ["N", 0.5, 0.3333, 0.3551], ["N", 0.6667, 0.6667, 0.3551], ["N", 0.8333, 1.0, 0.3551], ["N", 0.6667, 0.1667, 0.3551], ["N", 0.8333, 0.5, 0.3551], ["N", 0.0, 0.8333, 0.3551], ["N", 1.0, 0.3333, 0.3551], ["H", 0.3333, 1.0, 0.3338], ["H", 0.1667, 0.1667, 0.3338], ["H", 0.3333, 0.5, 0.3338], ["H", 0.5, 0.8333, 0.3338], ["H", 0.6667, 0.6667, 0.3338], ["H", 0.6667, 0.1667, 0.3338], ["H", 0.8333, 0.5, 0.3338], ["H", 0.0, 0.8333, 0.3338], ["H", 1.0, 0.3333, 0.3338], ["Ga", 0.0053, 0.5022, 0.9999], ["Ga", 0.1666, 0.836, 0.0017], ["Ga", 0.9951, 0.9976, 0.9972], ["Ga", 0.1596, 0.3245, 0.9989], ["Ga", 0.3319, 0.667, 1.0], ["Ga", 0.3324, 0.1665, 0.9977], ["Ga", 0.4995, 0.5002, 0.9992], ["Ga", 0.6664, 0.8351, 0.001], ["Ga", 0.4986, 1.0, 0.0007], ["Ga", 0.6663, 0.3343, 0.0019], ["Ga", 0.8356, 0.6694, 0.0025], ["Ga", 0.8341, 0.1691, 0.0004], ["N", 0.1681, 0.6687, 0.0137], ["N", 0.335, 0.0033, 0.0132], ["N", 0.1649, 0.1602, 0.0124], ["N", 0.3295, 0.4973, 0.0114], ["N", 0.4964, 0.8324, 0.0136], ["N", 0.4978, 0.3328, 0.0131], ["N", 0.6661, 0.6665, 0.0137], ["N", 0.8342, 0.003, 0.0131], ["N", 0.6653, 0.1667, 0.0135], ["N", 0.8369, 0.5011, 0.0131], ["N", 0.9997, 0.8358, 0.014], ["N", 0.9994, 0.335, 0.0139], ["Ga", 0.1669, 0.6668, 0.0543], ["Ga", 0.3339, 0.0014, 0.0539], ["Ga", 0.1663, 0.165, 0.0532], ["Ga", 0.3324, 0.4991, 0.0533], ["Ga", 0.4992, 0.8332, 0.0543], ["Ga", 0.4986, 0.3327, 0.0538], ["Ga", 0.6661, 0.6664, 0.0543], ["Ga", 0.8345, 0.0008, 0.0538], ["Ga", 0.6667, 0.1664, 0.0543], ["Ga", 0.8345, 0.5002, 0.0543], ["Ga", 0.0002, 0.8348, 0.0543], ["Ga", 0.0002, 0.3336, 0.0541], ["N", 0.0, 0.5, 0.0675], ["N", 0.1667, 0.8333, 0.0675], ["N", 0.0, 0.0, 0.0675], ["N", 0.1667, 0.3333, 0.0675], ["N", 0.3333, 0.6667, 0.0675], ["N", 0.3333, 0.1667, 0.0675], ["N", 0.5, 0.5, 0.0675], ["N", 0.6667, 0.8333, 0.0675], ["N", 0.5, 0.0, 0.0675], ["N", 0.6667, 0.3333, 0.0675], ["N", 0.8333, 0.6667, 0.0675], ["N", 0.8333, 0.1667, 0.0675], ["Ga", 0.0, 0.5, 0.1083], ["Ga", 0.1667, 0.8333, 0.1083], ["Ga", 0.0, 0.0, 0.1083], ["Ga", 0.1667, 0.3333, 0.1083], ["Ga", 0.3333, 0.6667, 0.1083], ["Ga", 0.3333, 0.1667, 0.1083], ["Ga", 0.5, 0.5, 0.1083], ["Ga", 0.6667, 0.8333, 0.1083], ["Ga", 0.5, 0.0, 0.1083], ["Ga", 0.6667, 0.3333, 0.1083], ["Ga", 0.8333, 0.6667, 0.1083], ["Ga", 0.8333, 0.1667, 0.1083], ["N", 0.1667, 0.6667, 0.1217], ["N", 0.3333, 1.0, 0.1217], ["N", 0.1667, 0.1667, 0.1217], ["N", 0.3333, 0.5, 0.1217], ["N", 0.5, 0.8333, 0.1217], ["N", 0.5, 0.3333, 0.1217], ["N", 0.6667, 0.6667, 0.1217], ["N", 0.8333, 1.0, 0.1217], ["N", 0.6667, 0.1667, 0.1217], ["N", 0.8333, 0.5, 0.1217], ["N", 0.0, 0.8333, 0.1217], ["N", 1.0, 0.3333, 0.1217], ["Ga", 0.1667, 0.6667, 0.1625], ["Ga", 0.3333, 1.0, 0.1625], ["Ga", 0.1667, 0.1667, 0.1625], ["Ga", 0.3333, 0.5, 0.1625], ["Ga", 0.5, 0.8333, 0.1625], ["Ga", 0.5, 0.3333, 0.1625], ["Ga", 0.6667, 0.6667, 0.1625], ["Ga", 0.8333, 1.0, 0.1625], ["Ga", 0.6667, 0.1667, 0.1625], ["Ga", 0.8333, 0.5, 0.1625], ["Ga", 0.0, 0.8333, 0.1625], ["Ga", 1.0, 0.3333, 0.1625], ["N", 0.0, 0.5, 0.1758], ["N", 0.1667, 0.8333, 0.1758], ["N", 0.0, 0.0, 0.1758], ["N", 0.1667, 0.3333, 0.1758], ["N", 0.3333, 0.6667, 0.1758], ["N", 0.3333, 0.1667, 0.1758], ["N", 0.5, 0.5, 0.1758], ["N", 0.6667, 0.8333, 0.1758], ["N", 0.5, 0.0, 0.1758], ["N", 0.6667, 0.3333, 0.1758], ["N", 0.8333, 0.6667, 0.1758], ["N", 0.8333, 0.1667, 0.1758], ["Ga", 0.0, 0.5, 0.2166], ["Ga", 0.1667, 0.8333, 0.2166], ["Ga", 0.0, 0.0, 0.2166], ["Ga", 0.1667, 0.3333, 0.2166], ["Ga", 0.3333, 0.6667, 0.2166], ["Ga", 0.3333, 0.1667, 0.2166], ["Ga", 0.5, 0.5, 0.2166], ["Ga", 0.6667, 0.8333, 0.2166], ["Ga", 0.5, 0.0, 0.2166], ["Ga", 0.6667, 0.3333, 0.2166], ["Ga", 0.8333, 0.6667, 0.2166], ["Ga", 0.8333, 0.1667, 0.2166], ["N", 0.1667, 0.6667, 0.23], ["N", 0.3333, 1.0, 0.23], ["N", 0.1667, 0.1667, 0.23], ["N", 0.3333, 0.5, 0.23], ["N", 0.5, 0.8333, 0.23], ["N", 0.5, 0.3333, 0.23], ["N", 0.6667, 0.6667, 0.23], ["N", 0.8333, 1.0, 0.23], ["N", 0.6667, 0.1667, 0.23], ["N", 0.8333, 0.5, 0.23], ["N", 0.0, 0.8333, 0.23], ["N", 1.0, 0.3333, 0.23], ["H", 0.3333, 1.0, 0.2513], ["H", 0.1667, 0.1667, 0.2513], ["H", 0.3333, 0.5, 0.2513], ["H", 0.5, 0.8333, 0.2513], ["H", 0.6667, 0.6667, 0.2513], ["H", 0.6667, 0.1667, 0.2513], ["H", 0.8333, 0.5, 0.2513], ["H", 0.0, 0.8333, 0.2513], ["H", 1.0, 0.3333, 0.2513], ["Sn", 0.3124, 0.538, 0.7804], ["O", 0.9783, 0.8422, 0.8206], ["Si", 0.1832, 0.5948, 0.94], ["O", 0.26, 0.9919, 0.8294], ["O", 0.1332, 0.7748, 0.623], ["Sn", 0.0578, 0.1842, 0.7465], ["O", 0.1538, 0.3018, 0.7796], ["Sn", 0.613, 0.3553, 0.88], ["O", 0.9591, 0.0824, 0.8136], ["O", 0.506, 0.2249, 0.9155], ["O", 0.9942, 0.1762, 0.9027], ["Sn", 0.8564, 0.0213, 0.6494], ["O", 0.8318, 0.2833, 0.9126], ["O", 0.1606, 0.8377, 0.9644], ["O", 0.6142, 0.1871, 0.808], ["Sn", 0.7837, 0.1247, 0.8847], ["O", 0.2482, 0.1939, 0.9079], ["O", 0.5468, 0.8727, 0.6824], ["O", 0.2475, 0.4602, 0.8228], ["O", 0.7375, 0.936, 0.8675], ["O", 0.4861, 0.6575, 0.8538], ["O", 0.5543, 0.2449, 0.7182], ["Sn", 0.0635, 0.2835, 0.8198], ["O", 0.4863, 0.934, 0.8442], ["Sn", 0.5218, 0.8443, 0.9397], ["O", 0.6729, 0.3454, 0.9625], ["O", 0.8086, 0.8647, 0.683], ["O", 0.0298, 0.7938, 0.7241], ["Sn", 0.9452, 0.3234, 0.7002], ["O", 0.1504, 0.8362, 0.7838], ["Si", 0.675, 0.3844, 0.7018], ["Sn", 0.7154, 0.9466, 0.7081], ["Sn", 0.8886, 0.6477, 0.8425], ["O", 0.7423, 0.4796, 0.9088], ["O", 0.3336, 0.169, 0.6233], ["O", 0.701, 0.6384, 0.769], ["Sn", 0.6333, 0.7135, 0.8858], ["O", 0.719, 0.5639, 0.8198], ["O", 0.3839, 0.0984, 0.7598], ["Sn", 0.9868, 0.4602, 0.7605], ["O", 0.6392, 0.1895, 0.866], ["O", 0.2771, 0.811, 0.7272], ["O", 0.5351, 0.4928, 0.8798], ["O", 0.106, 0.2577, 0.9639], ["Si", 0.0253, 0.362, 0.6341], ["Sn", 0.1174, 0.7127, 0.6971], ["O", 0.0862, 0.7057, 0.8347], ["O", 0.9414, 0.9389, 0.9606], ["O", 0.4648, 0.976, 0.6257], ["O", 0.1537, 0.3552, 0.6206], ["O", 0.4892, 0.7248, 0.9078], ["O", 0.0534, 0.3924, 0.6663], ["O", 0.639, 0.3126, 0.6241], ["O", 0.0473, 0.0241, 0.87], ["O", 0.4832, 0.5252, 0.8048], ["Si", 0.8853, 0.8032, 0.9415], ["O", 0.1474, 0.9354, 0.6781], ["O", 0.4278, 0.7404, 0.7904], ["O", 0.3432, 0.5518, 0.7395], ["O", 0.037, 0.1013, 0.6744], ["Sn", 0.8917, 0.9362, 0.8424], ["O", 0.6349, 0.0222, 0.9147], ["O", 0.9369, 0.3478, 0.802], ["Si", 0.7198, 0.5071, 0.7583], ["O", 0.8982, 0.2355, 0.8513], ["Sn", 0.4038, 0.7224, 0.7127], ["Sn", 0.4449, 0.816, 0.6465], ["O", 0.0488, 0.5065, 0.9616], ["O", 0.979, 0.6274, 0.6677], ["O", 0.2824, 0.9814, 0.9183], ["Sn", 0.664, 0.5096, 0.9421], ["O", 0.3687, 0.3134, 0.7356], ["O", 0.8531, 0.5135, 0.7739], ["O", 0.2004, 0.2925, 0.8616], ["O", 0.5125, 0.0061, 0.9611], ["O", 0.9172, 0.2679, 0.7433], ["O", 0.7402, 0.5115, 0.7251], ["O", 0.1569, 0.5756, 0.7796], ["O", 0.8139, 0.1187, 0.6844], ["O", 0.0393, 0.5239, 0.7195], ["O", 0.8849, 0.2035, 0.626], ["O", 0.7408, 0.7277, 0.9224], ["O", 0.8235, 0.1936, 0.9621], ["Sn", 0.0018, 0.2995, 0.9367], ["O", 0.5801, 0.3626, 0.7671], ["Si", 0.1256, 0.1705, 0.886], ["O", 0.6977, 0.7949, 0.8139], ["O", 0.1783, 0.7115, 0.9204], ["Si", 0.1571, 0.8386, 0.9314], ["Si", 0.992, 0.6407, 0.6346], ["O", 0.3295, 0.6846, 0.9593], ["Sn", 0.4616, 0.0955, 0.8352], ["O", 0.498, 0.4979, 0.623], ["Si", 0.133, 0.8499, 0.8163], ["Sn", 0.9976, 0.9394, 0.7032], ["Sn", 0.1829, 0.0918, 0.6514], ["Si", 0.3384, 0.1434, 0.9267], ["O", 0.0084, 0.0106, 0.6243], ["O", 0.0073, 0.8156, 0.9209], ["O", 0.462, 0.2763, 0.8491], ["O", 0.4279, 0.5853, 0.6881], ["Sn", 0.3332, 0.399, 0.7029], ["O", 0.7869, 0.3475, 0.6904], ["O", 0.6532, 0.8324, 0.9638], ["O", 0.6845, 0.8923, 0.6269], ["O", 0.2827, 0.7213, 0.6781], ["O", 0.806, 0.4504, 0.8557], ["O", 0.812, 0.7476, 0.8652], ["Sn", 0.6597, 0.1852, 0.9396], ["Si", 0.4669, 0.2499, 0.745], ["Sn", 0.7847, 0.2998, 0.8289], ["O", 0.8915, 0.0056, 0.732], ["O", 0.5061, 0.498, 0.9608], ["Sn", 0.3963, 0.4416, 0.8461], ["O", 0.6039, 0.4342, 0.6789], ["O", 0.1271, 0.3059, 0.7129], ["Sn", 0.5192, 0.8011, 0.8252], ["O", 0.997, 0.491, 0.6216], ["O", 0.3534, 0.6574, 0.6225], ["O", 0.34, 0.1678, 0.9594], ["O", 0.8558, 0.636, 0.6219], ["O", 0.8355, 0.6626, 0.9627], ["Si", 0.6531, 0.6363, 0.8009], ["O", 0.3303, 0.2738, 0.6709], ["Sn", 0.5078, 0.3537, 0.6434], ["O", 0.5739, 0.8433, 0.7359], ["O", 0.167, 0.4691, 0.9206], ["O", 0.1378, 0.0572, 0.7355], ["Sn", 0.2132, 0.9273, 0.7479]]}, "definitions": "The barrier for holes is the channel's valence edge less the insulator's, and that for electrons is the insulator's conduction edge less the channel's. By our own rule, the glass's valence edge passes over one filled level for every 20 anions, which in oxides usually puts it 0.2 to 0.7 eV under the highest, and with nitrogen can put it further. Its conduction edge passes over up to as many empty levels that are spread over fewer than ten atoms.", "run_times": ["r²SCAN and HSE06 on the channel's crystal (4 atoms): 11 s on 16 vCPUs (Intel Xeon).", "melt, quench and vibrations of the glass with PET-MAD, 6 runs (111 atoms): 2,125 to 2,832 s each on 4 vCPUs (AMD EPYC).", "r²SCAN relaxation of the glass in the DFT code, 6 runs (111 atoms): 274 to 1,076 s each on 16 vCPUs (AMD EPYC, Intel Xeon).", "levels of the glass in the DFT code, once with HSE06 and twice with dielectric-dependent PBE0, 6 runs (111 atoms): 330 to 627 s each on 16 vCPUs (AMD EPYC, Intel Xeon).", "melt and quench of the insulator on the channel with PET-MAD, 10 runs (297 atoms): 1,332 to 1,778 s each on 16 vCPUs (AMD EPYC).", "r²SCAN relaxation of the stack in the DFT code, 10 runs (387 atoms): 446 to 1,909 s each on 16 vCPUs (AMD EPYC, Intel Xeon)."]}